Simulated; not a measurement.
{"formula": "Y8ZnTe4S3", "space_group": "R-3m", "property": "electric field gradients and quadrupole couplings", "method": {"name": "r²SCAN+rVV10", "program": "dft", "known_error": "In our tests on 74 crystals, 83 quadrupole couplings of various elements lay typically 10% from the measured ones, and within 25% four times in five, though small ones can be far off."}, "notes": ["The gradients are for atoms at rest. Vzz is the tensor's principal value of largest size. A coupling is the size of eQVzz/h, for the isotope's tabulated quadrupole moment Q (Stone, IAEA, INDC(NDS)-0833, 2021). A site's number counts its element's sites in the structure's order.", "Spin–orbit coupling is left out, which can move the gradients at and beside Te. In our tests it moved some heavy elements' by next to nothing, and Bi's in Bi₂Se₃ by over half."], "caution": "Some of these results are doubtful; see the notes after them.", "structure": {"cell": {"a": 8.197, "c": 20.909}, "sites": [["Y", "6c", 0, 0, 0.2643], ["Y", "18h", 0.1671, 0.8329, 0.5952], ["Zn", "3a", 0, 0, 0], ["Te", "3b", 0, 0, 0.5], ["Te", "9d", 0.5, 0, 0.5], ["S", "9e", 0.5, 0, 0]], "relaxed_in": "r²SCAN+rVV10", "starting_structure": "a calculated one from the Alexandria database"}, "values": {"sites": {"Y1": {"Vzz_1e21_V_per_m2": null}, "Y2": {"Vzz_1e21_V_per_m2": -3.96, "asymmetry": 0.14}, "Zn": {"Vzz_1e21_V_per_m2": 1.08, "asymmetry": 0.0, "Vzz_axis": "along c", "isotope": "67Zn", "quadrupole_coupling_size_MHz": 3.18, "highest_NQR_line_MHz": 0.954}, "Te1": {"Vzz_1e21_V_per_m2": 8.63, "asymmetry": 0.0}, "Te2": {"Vzz_1e21_V_per_m2": 6.87, "asymmetry": 0.06}, "S": {"Vzz_1e21_V_per_m2": 1.16, "asymmetry": 0.71, "isotope": "33S", "quadrupole_coupling_size_MHz": 1.94, "highest_NQR_line_MHz": 1.05}}}, "ground_state": {"method": "r²SCAN+rVV10", "program": "dft", "energy_above_hull_meV_per_atom": 34, "magnetic_order": "none"}, "notes_on_the_results": {"notes": ["In 10²¹ V/m², Vzz comes out as −0.05 (asymmetry 0.00) at Y1. That isn't given as a value, since it changes much with the k-points.", "At Y2, Te1, Te2 and S, a coarser mesh of k-points may change the gradient by up to a quarter, or by 0.04 × 10²¹ V/m² where it is small."]}, "run_times": {"this_property": ["r²SCAN+rVV10 single point with electric field gradients, 2 runs (16 atoms): 12 s (6×6×6 k-mesh) and 19 s (8×8×8 k-mesh) on 16 vCPUs (AMD EPYC)."]}}